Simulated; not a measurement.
{"material": "GaN with Li on 4.17% of the cation sites and Hf on 8.33% of the cation sites, stress-free", "wanted": "its permittivity, stiffness and piezoelectric constants", "series": ["GaN with 2 Li on cation sites and 4 X on cation sites, in a cell of 48 formula units, stress-free: the element X changes", "GaN with n Li on cation sites and 2n Hf on cation sites, in a cell of 48 formula units, stress-free: the number n changes"], "method": "Plane-wave PAW DFT in our DFT code, at 0 K, in a neutral periodic cell of 48 formula units, Ga42Hf4Li2N48, with a smooth cutoff centred at 570 eV (510 in HSE06). Structures were searched with the learned potential PET-MAD, and relaxed on the forces of r²SCAN+rVV10. The cations are in one fixed quasi-random arrangement. The cell's a and c are relaxed, and it keeps its hexagonal shape. Values in r²SCAN, PBEsol, LDA and HSE06 are each relaxed again in that functional, on its own lattice. Gaps are between the last filled and the first empty level on four k-points that include Γ, after a search for lower electronic states. Optical permittivities and Born charges are by perturbation theory, on k-points that our DFT code refines. The ions' harmonic response, the stiffness and the Berry phases are by finite differences on a shifted 2×2×2 k-mesh, and in HSE06 on those four points.", "definitions": "Permittivities are relative and at fixed strain, stiffnesses are at fixed field, and piezoelectric constants are the proper ones. All are those of one domain, with no part from moving walls, hopping defects or a change of phase. Axis 3 is c, from a cation to the anion that it bonds along c, and the tensors are averaged about it. d33f = e33/C33 and e31f = e31 − e33·C13/C33 are a clamped film's, kt² = e33²/(e33² + ε₀·ε33·C33), and the sound speed is the longitudinal one at open circuit. The effective polar frequency is that at which one vibration with all the Born charges' strength would give the ions' part of the permittivity. The shifts are means along axis 3, for a field or a strain along it, and linearity is tested only there. Coordinations are Hoppe's effective ones.", "known_errors": ["Mean errors of r²SCAN+rVV10 against measurements at room temperature, with marks that were set beforehand: undoped wurtzites' stiffness, 5% on 15 values (mark 10%); undoped wurtzites' piezoelectric constants, 17% on 6 values (mark 20%); undoped wurtzites' static permittivity, 8% on 5 values (mark 15%); d33 in wurtzite alloys other than AlScN, 57% on 4 values (mark 30%), which misses; their gain in d33, 37% on 6 changes with doping (mark 50%); wurtzites' optical permittivity, 12% on 11 values (mark 10%) and 37% on 5 changes with doping (mark 50%), which misses.", "For GaN alone, the sizes were off by these amounts: static permittivity +0 to +1% (2 values); stiffness −2 to +5% (5 values); optical permittivity +1% (1 value).", "Most alloys' measured values are films' or resonators', and laboratories differ by up to about half, so that error may not all be the method's. Strained films, GaN's piezoelectric constants and hosts other than AlN, GaN and ZnO weren't checked against measurements.", "Against denser k-meshes, in three alloys, the semilocal permittivities, stiffnesses and e33 moved by 0.2% at most, and the shears' e by under 2%.", "In 8 polar cells VASP, along our DFT code's patterns of shifts, differed on average by 12.6% in the ions' part of ε33, 1.2% in e33 and 0.3% in C33.", "In 12 nitride alloys, the standard deviation between two or three quasi-random arrangements was 0 to 8% in e33, 1 to 12% in d33f and 0 to 5% in ε33."], "phases": {"wurtzite": {"static_permittivity_33": {"r²SCAN+rVV10": 11.39, "r²SCAN": 11.47, "PBEsol": 12.09, "LDA": 11.63, "HSE06": 11.16}, "static_permittivity_11": {"r²SCAN+rVV10": 9.97, "r²SCAN": 10.04, "PBEsol": 10.57, "LDA": 10.2, "HSE06": 9.7}, "optical_permittivity_33": {"r²SCAN+rVV10": 5.72, "r²SCAN": 5.7, "PBEsol": 6.24, "LDA": 6.07, "HSE06": 5.37}, "optical_permittivity_11": {"r²SCAN+rVV10": 5.54, "r²SCAN": 5.53, "PBEsol": 6.03, "LDA": 5.87, "HSE06": 5.21}, "e33_C_per_m2": {"r²SCAN+rVV10": 1.02, "r²SCAN": 0.95, "PBEsol": 0.98, "LDA": 1.05, "HSE06": 1.0}, "e31_C_per_m2": {"r²SCAN+rVV10": -0.46, "r²SCAN": -0.42, "PBEsol": -0.44, "LDA": -0.48, "HSE06": -0.43}, "e15_C_per_m2": {"r²SCAN+rVV10": -0.29, "r²SCAN": -0.26, "PBEsol": -0.28, "LDA": -0.31, "HSE06": -0.27}, "d33_pm_per_V": {"r²SCAN+rVV10": 4.3, "r²SCAN": 4.0, "PBEsol": 4.4, "LDA": 4.5, "HSE06": 4.2}, "d31_pm_per_V": {"r²SCAN+rVV10": -2.0, "r²SCAN": -1.8, "PBEsol": -2.1, "LDA": -2.1, "HSE06": -1.9}, "d15_pm_per_V": {"r²SCAN+rVV10": -3.4, "r²SCAN": -3.1, "PBEsol": -3.5, "LDA": -3.6, "HSE06": -3.1}, "d33f_pm_per_V": {"r²SCAN+rVV10": 3.04, "r²SCAN": 2.84, "PBEsol": 3.1, "LDA": 3.11, "HSE06": 3.02}, "e31f_C_per_m2": {"r²SCAN+rVV10": -0.78, "r²SCAN": -0.71, "PBEsol": -0.75, "LDA": -0.82, "HSE06": -0.74}, "thickness_coupling_kt2_percent": {"r²SCAN+rVV10": 3.0, "r²SCAN": 2.6, "PBEsol": 2.8, "LDA": 3.1, "HSE06": 3.0}, "C33_GPa": {"r²SCAN+rVV10": 336, "r²SCAN": 333, "PBEsol": 317, "LDA": 338, "HSE06": 333}, "C11_GPa": {"r²SCAN+rVV10": 321, "r²SCAN": 318, "PBEsol": 302, "LDA": 321, "HSE06": 323}, "C12_GPa": {"r²SCAN+rVV10": 130, "r²SCAN": 126, "PBEsol": 123, "LDA": 132, "HSE06": 127}, "C13_GPa": {"r²SCAN+rVV10": 105, "r²SCAN": 101, "PBEsol": 100, "LDA": 108, "HSE06": 103}, "C44_GPa": {"r²SCAN+rVV10": 86, "r²SCAN": 86, "PBEsol": 80, "LDA": 84, "HSE06": 89}, "sound_speed_along_c_km_per_s": {"r²SCAN+rVV10": 7.32, "r²SCAN": 7.3, "PBEsol": 7.12, "LDA": 7.26, "HSE06": 7.32}, "gap_eV": {"r²SCAN+rVV10": 1.91, "r²SCAN": 1.9, "PBEsol": 1.45, "LDA": 1.66, "HSE06": 2.76}, "lattice_constants_A": {"r²SCAN+rVV10": [3.212, 5.195], "r²SCAN": [3.219, 5.207], "PBEsol": [3.217, 5.204], "LDA": [3.186, 5.158], "HSE06": [3.221, 5.199]}, "what_explains_them_in_r²SCAN+rVV10": {"c_over_a": 1.617, "mean_u": 0.3783, "least_and_most_buckling_of_a_column_A": [0.57, 0.69], "volume_per_cation_site_A3": 23.2, "density_g_per_cm3": 6.453, "by_element": {"Ga": {"coordination": 4.0, "bond_A": 1.948, "bader_charge_e": 1.66, "born_charge_11_33_e": [2.66, 2.79], "shift_against_N_pm_per_MV_per_cm": 0.25, "shift_against_N_pm_per_percent_of_strain": 0.83}, "Hf": {"coordination": 4.0, "bond_A": 2.036, "bader_charge_e": 2.34, "born_charge_11_33_e": [3.52, 3.98], "shift_against_N_pm_per_MV_per_cm": 0.33, "shift_against_N_pm_per_percent_of_strain": 2.17}, "Li": {"coordination": 3.9, "bond_A": 2.034, "bader_charge_e": 0.88, "born_charge_11_33_e": [0.94, 1.0], "shift_against_N_pm_per_MV_per_cm": 0.2, "shift_against_N_pm_per_percent_of_strain": 1.16}, "N": {"coordination": 4.0, "bond_A": 1.958, "bader_charge_e": -1.68, "born_charge_11_33_e": [-2.66, -2.81]}}, "largest_shear_stress_that_the_held_shape_leaves_GPa": 0.4, "effective_polar_frequency_11_33_per_cm": [542, 506], "ions'_part_of_the_permittivity_33": {"linear": 5.67, "between fields of ±1 MV/cm": 5.67}, "with_the_ions_clamped": {"e33_C_per_m2": -0.89, "C33_GPa": 430}, "ions'_part_of_e33_C_per_m2": {"linear": 1.9, "between strains of ±0.5%": 1.9}}}}, "changes": {"from": "GaN, stress-free", "the wurtzite phase's static permittivity along c": {"r²SCAN+rVV10": 0.85, "r²SCAN": 0.84, "PBEsol": 0.9, "LDA": 0.93, "HSE06": 0.88, "methods_agree_on_the_sign": "yes"}, "the wurtzite phase's e33, in C/m²": {"r²SCAN+rVV10": 0.23, "r²SCAN": 0.22, "PBEsol": 0.23, "LDA": 0.24, "HSE06": 0.23, "methods_agree_on_the_sign": "yes"}, "the wurtzite phase's d33 with its plane clamped, in pm/V": {"r²SCAN+rVV10": 1.08, "r²SCAN": 1.02, "PBEsol": 1.14, "LDA": 1.13, "HSE06": 1.1, "methods_agree_on_the_sign": "yes"}, "the wurtzite phase's thickness coupling kt², in %": {"r²SCAN+rVV10": 1.4, "r²SCAN": 1.2, "PBEsol": 1.3, "LDA": 1.4, "HSE06": 1.4, "methods_agree_on_the_sign": "yes"}, "the wurtzite phase's C33, in GPa": {"r²SCAN+rVV10": -68, "r²SCAN": -66, "PBEsol": -65, "LDA": -71, "HSE06": -68, "methods_agree_on_the_sign": "yes"}}, "r²SCAN+rVV10_structure_of_the_wurtzite_phase": {"cell_A": [[9.636, 0.0, 0.0], [0.0, 11.126, 0.0], [0.0, 0.0, 10.389]], "fractional_positions": {"Ga": "0.9991 0.9981 0.0003; 0.1652 0.2493 0.9999; 0.0011 0.1619 0.2507; 0.1651 0.4158 0.2457; 0.9944 0.9984 0.5019; 0.1600 0.2502 0.5030; 0.9991 0.1649 0.7518; 0.1632 0.4166 0.7527; 0.0028 0.5042 0.9947; 0.1705 0.7473 0.9978; 0.0001 0.6737 0.2483; 0.1636 0.9148 0.2441; 0.9957 0.5030 0.5048; 0.1606 0.7511 0.5044; 0.0030 0.6709 0.7497; 0.1634 0.9119 0.7529; 0.3338 0.9976 0.0019; 0.5002 0.2470 0.0039; 0.3313 0.1684 0.2465; 0.5016 0.4155 0.2467; 0.5053 0.2476 0.4990; 0.3301 0.1638 0.7542; 0.3304 0.5054 0.0057; 0.4975 0.7478 0.0015; 0.3376 0.6756 0.2444; 0.5043 0.9116 0.2446; 0.5096 0.7494 0.5033; 0.5024 0.9112 0.7528; 0.6672 0.9974 0.9998; 0.8333 0.2474 0.9979; 0.6655 0.1608 0.2501; 0.6724 0.9976 0.5016; 0.8330 0.2475 0.5046; 0.6695 0.1615 0.7523; 0.8371 0.4171 0.7536; 0.6662 0.5055 0.0012; 0.8340 0.7500 0.0038; 0.8332 0.9116 0.2483; 0.6719 0.5071 0.5008; 0.8307 0.7480 0.4989; 0.6677 0.6749 0.7497; 0.8348 0.9148 0.7502", "Hf": "0.3331 0.9986 0.4955; 0.4987 0.4183 0.7502; 0.3302 0.5040 0.4873; 0.8334 0.4188 0.2471", "Li": "0.3315 0.6741 0.7513; 0.6655 0.6716 0.2484", "N": "0.9996 0.0004 0.1881; 0.1642 0.2500 0.1886; 0.9981 0.1652 0.4399; 0.1533 0.4128 0.4353; 0.9995 0.0018 0.6894; 0.1651 0.2488 0.6908; 0.9999 0.1658 0.9394; 0.1678 0.4156 0.9406; 0.0078 0.5056 0.1831; 0.1669 0.7510 0.1878; 0.9995 0.6646 0.4377; 0.1571 0.9157 0.4342; 0.0000 0.5002 0.6914; 0.1594 0.7548 0.6858; 0.0005 0.6679 0.9369; 0.1667 0.9170 0.9408; 0.3327 0.0018 0.1936; 0.4998 0.2474 0.1914; 0.3318 0.1758 0.4377; 0.5100 0.4131 0.4405; 0.3323 0.9993 0.6922; 0.5006 0.2417 0.6884; 0.3329 0.1663 0.9414; 0.4970 0.4154 0.9468; 0.3328 0.4996 0.2001; 0.4963 0.7543 0.1848; 0.3330 0.6806 0.4358; 0.5091 0.9164 0.4354; 0.3250 0.4920 0.6795; 0.5068 0.7536 0.6869; 0.3338 0.6643 0.9459; 0.5001 0.9178 0.9396; 0.6680 0.9989 0.1877; 0.8334 0.2421 0.1877; 0.6688 0.1645 0.4392; 0.8329 0.4147 0.4456; 0.6684 0.9996 0.6893; 0.8328 0.2503 0.6921; 0.6660 0.1662 0.9399; 0.8339 0.4163 0.9428; 0.6611 0.4934 0.1840; 0.8411 0.7528 0.1861; 0.6687 0.6657 0.4431; 0.8339 0.9155 0.4380; 0.6746 0.5029 0.6908; 0.8363 0.7510 0.6885; 0.6678 0.6680 0.9376; 0.8334 0.9171 0.9377"}}, "run_times": ["one phase's search with PET-MAD, and its r²SCAN+rVV10 relaxations in our DFT code, 2 runs (96 atoms): 109 to 145 s each on 8 vCPUs (Intel Xeon).", "r²SCAN+rVV10 relaxations and responses to fields and strains, for 1 phase, in our DFT code (96 atoms): 4,103 s on 16 vCPUs (AMD EPYC).", "the phases relaxed again in r²SCAN, in our DFT code, with steps from PET-MAD (96 atoms): 67 s on 8 vCPUs (Intel Xeon).", "r²SCAN relaxations and responses to fields and strains, for 1 phase, in our DFT code (96 atoms): 7,740 s on 16 vCPUs (Intel Xeon Platinum 8375C).", "the phases relaxed again in PBEsol, in our DFT code, with steps from PET-MAD (96 atoms): 30 s on 8 vCPUs (AMD EPYC).", "PBEsol relaxations and responses to fields and strains, for 1 phase, in our DFT code (96 atoms): 2,865 s on 16 vCPUs (AMD EPYC).", "the phases relaxed again in LDA, in our DFT code, with steps from PET-MAD (96 atoms): 58 s on 8 vCPUs (Intel Xeon).", "LDA relaxations and responses to fields and strains, for 1 phase, in our DFT code (96 atoms): 4,269 s on 16 vCPUs (Intel Xeon).", "HSE06 relaxations and responses to fields and strains, for 1 phase, in our DFT code (96 atoms): 16,175 s on 16 vCPUs (AMD EPYC)."]}